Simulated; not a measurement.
{"property": "how strain changes a hop's barrier", "host": "zinc-blende CdTe", "formula": "CdTe", "defect": "an interstitial Pd", "symbol": "Pd_i", "method": "Plane-wave PAW DFT, in a supercell of 256 sites with one k-point away from Γ, Gaussian smearing of 0.01 eV and no symmetry, at 0 K and without vibrations, dispersion or spin–orbit coupling. The starts are the lowest form and the highest saddle of the lowest path for long-range travel that a search with elastic bands had found in r²SCAN, without strain and with an older build. r²SCAN relaxed the atoms to 0.005 eV/Å without strain, and to 0.01 at each strain of the series. The saddle, to twice those forces, came from a minimum-mode search that tested its curvature and order once but not its ends, and was mostly followed by relaxations across that mode and our own Newton steps along it. HSE06 and PBEsol each moved the atoms again, without strain. Each method has its own lattice and elastic constants, and its cutoff's middle is 450 eV in r²SCAN, 390 eV in HSE06 and 390 eV in PBEsol. Each relaxed cell was searched for lower electronic states. A strained one starts from the unstrained structure and magnetic order, so another form may come lower under strain. Dipoles come from the stress less the perfect supercell's, averaged over the defect's own symmetry.", "known_error": "This kind missed its check against measurements. The main methods missed five measured migration volumes, all small, by 93% of their mean size on average. Only one was in a host with a gap, germanium, where r²SCAN has the right sign but over twice the size. No saddle's anisotropy was checked. A migration volume can depend on the supercell's size, mostly in oxides and Ge. In r²SCAN a larger supercell changed 13 of 77 migration volumes by over 10% and 0.5 Å³, with a median of 19% among those. Ten of them were among the 32 in oxides, and two among the five in Ge.", "definitions": "Strain and stress are positive in tension. The conventional cell's a lies along x and its b in the plane of x and y, and tensors are listed as xx, yy, zz, yz, xz and xy. The elastic dipole is minus the formation energy's slope in the strain, with the atoms' chemical potentials fixed. The relaxation volume is that energy's slope in the pressure, where 1 Å³ is 6.24 meV/GPa. It's the crystal's change of volume at a fixed number of sites. An atom's listed neighbours are only its nearest, and may leave out bonds that are over about a tenth longer. The barrier is the saddle's energy over the lowest form's, which needn't lie beside it, and leaves out the defect's formation. The migration dipole is the saddle's less the mean over the lowest form's orientations, and a positive migration volume means that pressure raises the barrier. Under biaxial strain the crystal is a film on the named plane with a free face, and under uniaxial stress a bar along the named direction with free sides, both by linear elasticity. Slopes are for the printed orientation under each equivalent plane or direction. The series takes at each sign the one that lowers the energy most, as if the defect could turn, and does so for the form and the saddle separately, so it gives the easiest copy of this hop, which needn't be enough for long-range travel. The barrier's slopes hold only while a strain splits the lowest form's orientations by less than kT.", "notes": ["Another saddle on the path lay within 0.15 eV of this one, and could become the highest under strain.", "This charge needn't be the stable one at a given Fermi level.", "At a biaxial strain of -2% in r²SCAN, the saddle may have changed its form, as an atom moved 0.53 Å.", "At a biaxial strain of +2% in r²SCAN, the saddle may have changed its form, as an atom moved 0.54 Å."], "host_crystal": {"space_group": "F-43m", "a_b_c_Å": {"r²SCAN": [6.557, 6.557, 6.557], "HSE06": [6.564, 6.564, 6.564], "PBEsol": [6.489, 6.489, 6.489]}, "volume_per_atom_Å3": {"r²SCAN": 35.25, "HSE06": 35.35, "PBEsol": 34.16}, "bulk_modulus_GPa": {"r²SCAN": 40, "HSE06": 40, "PBEsol": 41}, "elastic_constants_in_r²SCAN_GPa": {"C11": 52, "C12": 35, "C44": 20}, "band_gap_eV": {"r²SCAN": 1.17, "HSE06": 1.5, "PBEsol": 0.65}, "gap_under_pressure_meV_per_GPa": {"r²SCAN": 79.7, "HSE06": 86.0, "PBEsol": 70.5}}, "lowest_form": {"charge": 0, "net_spin_μB": 0, "structure_in_r²SCAN": {"point_group_within_0.04_Å": "3m", "in_words": "One Pd lies between the sites, with 3 Te at 2.77 Å and 3 Cd at 2.78 Å.", "nearest_atoms_Å": ["Pd 0.00 0.00 0.00", "Te 2.42 -0.95 -0.95", "Te -0.95 2.42 -0.95", "Te -0.95 -0.95 2.42", "Cd 0.68 -2.60 0.68", "Cd -2.60 0.68 0.68", "Cd 0.68 0.68 -2.60"]}, "Bader_charges_and_volumes_in_r²SCAN": "Pd -0.27 e and 24.1 Å³; the perfect host's Cd +0.62 e and 24.9 Å³; the perfect host's Te -0.62 e and 45.6 Å³", "elastic_dipole_eV": {"r²SCAN": [2.0, 2.0, 2.0, 0.6, 0.6, 0.6], "HSE06": [1.9, 1.9, 1.9, 0.5, 0.5, 0.5], "PBEsol": [2.0, 2.0, 2.0, 0.6, 0.6, 0.6]}, "relaxation_volume_Å3": {"r²SCAN": 7.9, "HSE06": 7.9, "PBEsol": 7.7}}, "saddle": {"charge": 0, "net_spin_μB": 0, "structure_in_r²SCAN": {"point_group_within_0.04_Å": "m", "in_words": "One Pd lies between the sites, with 1 Cd at 2.65 Å, 3 Te at 2.88 to 2.94 Å and 3 Cd at 2.95 to 2.98 Å. The host's other largest moves are Cd by 0.43 Å and Te by 0.30 Å.", "nearest_atoms_Å": ["Pd 0.00 0.00 0.00", "Cd -1.55 1.55 1.49", "Te 0.29 -0.29 2.85", "Te -2.90 -0.29 -0.34", "Te 0.29 2.90 -0.34", "Cd 1.92 -1.92 1.15", "Cd -1.19 -1.91 -1.96", "Cd 1.91 1.19 -1.96", "Te -3.11 3.11 3.06"]}, "Bader_charges_and_volumes_in_r²SCAN": "Pd -0.21 e and 22.7 Å³", "elastic_dipole_eV": {"r²SCAN": [0.9, 0.9, 0.9, 0.8, -0.8, -0.9], "HSE06": [0.9, 0.9, 0.9, 0.7, -0.7, -0.8], "PBEsol": [0.7, 0.7, 0.7, 0.9, -0.9, -0.9]}, "relaxation_volume_Å3": {"r²SCAN": 3.7, "HSE06": 3.7, "PBEsol": 2.5}}, "hop": {"largest_moves_between_its_ends": "Pd by (-1.9, -1.9, 0.0) Å", "barrier_eV": {"r²SCAN": 0.33, "HSE06": 0.35, "PBEsol": 0.28}, "migration_dipole_eV": {"r²SCAN": [-1.0, -1.0, -1.1, 0.8, -0.8, -0.9], "HSE06": [-1.1, -1.1, -1.0, 0.7, -0.7, -0.8], "PBEsol": [-1.3, -1.3, -1.3, 0.9, -0.9, -0.9]}, "migration_volume_Å3": {"r²SCAN": -4.2, "HSE06": -4.2, "PBEsol": -5.2}, "slopes_of_the_barrier": {"meV_per_%_of_biaxial_strain": {"(0 0 1), (0 1 0), (1 0 0)": {"r²SCAN": 7, "HSE06": 7, "PBEsol": 9}}, "meV_per_%_of_strain_under_uniaxial_stress": {"[1 1 0], [0 1 -1], [1 0 1]": {"r²SCAN": 12, "HSE06": 11, "PBEsol": 14}, "[1 -1 0], [1 0 -1], [0 1 1]": {"r²SCAN": -5, "HSE06": -4, "PBEsol": -5}}}, "classical_rates_with_an_assumed_prefactor_of_1e13_per_s": {"at_400_°C": {"log10_of_hops_per_s": {"r²SCAN": 10.5, "HSE06": 10.4, "PBEsol": 10.9}, "factor_at_1_GPa_of_pressure": {"r²SCAN": 1.6, "HSE06": 1.6, "PBEsol": 1.7}, "range_of_the_methods_in_decades": 0.6}}}, "agreement_of_the_methods": "Each of the defect's volumes and slopes has 3 methods. Of the 5 that aren't close to zero, they agree on every sign, and their range is a median 19% of the largest size.", "series_in_r²SCAN": {"hydrostatic_pressure": {"volume_change_%": [-1.5, 0.0, 1.5], "pressure_GPa": [0.63, 0.0, -0.58], "lowest_form": {"change_in_formation_energy_meV": [31, 0, -28], "mean_distance_from_Pd_to_its_3_nearest_Te_Å": [2.762, 2.769, 2.776]}, "saddle": {"change_in_formation_energy_meV": [15, 0, -13], "mean_distance_from_Pd_to_its_2_nearest_Cd_Å": [2.795, 2.798, 2.798]}, "barrier_eV": [0.311, 0.328, 0.343]}, "biaxial_strain_on_(0 0 1)_unless_another_is_named": {"strain_%": [-2.0, -1.0, 0.0, 1.0, 2.0], "stress_GPa": [-0.84, -0.41, 0.0, 0.38, 0.74], "volume_change_per_unit_strain": 0.65, "lowest_form": {"change_in_formation_energy_meV": [27, 13, 0, -13, -25], "mean_distance_from_Pd_to_its_3_nearest_Te_Å": [2.764, 2.766, 2.769, 2.773, 2.777]}, "saddle": {"change_in_formation_energy_meV": [-3, 3, 0, -10, -42], "mean_distance_from_Pd_to_its_2_nearest_Cd_Å": [2.859, 2.801, 2.798, 2.807, 2.886]}, "barrier_eV": [0.298, 0.318, 0.328, 0.331, 0.311]}, "uniaxial_stress_along_[1 1 0]_unless_another_is_named": {"strain_%": [-1.0, 0.0, 1.0], "stress_GPa": [-0.4, 0.0, 0.39], "volume_change_per_unit_strain": 0.33, "lowest_form": {"direction": ["[1 -1 0]", null, "[1 1 0]"], "change_in_formation_energy_meV": [1, 0, -13], "mean_distance_from_Pd_to_its_3_nearest_Te_Å": [2.765, 2.769, 2.768]}, "saddle": {"direction": ["[1 1 0]", null, "[1 -1 0]"], "change_in_formation_energy_meV": [-6, 0, -13], "mean_distance_from_Pd_to_its_2_nearest_Cd_Å": [2.799, 2.798, 2.812]}, "barrier_eV": [0.32, 0.328, 0.328]}}, "run_times": ["r²SCAN relaxation and search for lower states of the perfect supercell, in the DFT code (256 atoms): 874 s on 32 vCPUs (Intel Xeon).", "r²SCAN relaxation and search for lower states, in the DFT code (257 atoms): 1,094 s on 32 vCPUs (AMD EPYC 9755).", "r²SCAN relaxations and searches for lower states under strain of the perfect supercell, in the DFT code, 4 runs (256 atoms): 649 to 2,309 s each on 32 vCPUs (AMD EPYC, AMD EPYC 9755).", "r²SCAN relaxations and searches for lower states under strain, in the DFT code (257 atoms): 7,708 s on 32 vCPUs (Intel Xeon 6975P-C).", "r²SCAN saddle search and search for lower states, in the DFT code (257 atoms): 5,123 s on 32 vCPUs (AMD EPYC 9755).", "r²SCAN saddle searches and searches for lower states under strain, in the DFT code (257 atoms): 22,713 s on 32 vCPUs (AMD EPYC 9755).", "HSE06 relaxation and search for lower states of the perfect supercell, in the DFT code (256 atoms): 171 s on one H100.", "HSE06 relaxation and search for lower states, in the DFT code (257 atoms): 204 s on one H100.", "HSE06 saddle search and search for lower states, in the DFT code (257 atoms): 199 s on one H100.", "PBEsol relaxation and search for lower states of the perfect supercell, in the DFT code (256 atoms): 576 s on 32 vCPUs (AMD EPYC 9755).", "PBEsol relaxation and search for lower states, in the DFT code (257 atoms): 832 s on 32 vCPUs (Intel Xeon Platinum 8488C).", "PBEsol saddle search and search for lower states, in the DFT code (257 atoms): 761 s on 32 vCPUs (AMD EPYC 9755)."]}